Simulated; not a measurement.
{"formula": "Ag5SbSe4", "space_group": "Cmc2_1", "property": "effective masses", "method": {"name": "r²SCAN without spin–orbit coupling or phonons, as the bare bands' conductivity masses, averaged over each edge's carriers at 300 K", "program": "The DFT code and BoltzTraP2 26.3.1"}, "notes": ["A carrier's mass is the harmonic mean over directions.", "The distance to the next band is the least at one k-point, among the states within 0.1 eV of the edge.", "The remaining notes are on the crystal's structure and ground state.", "r²SCAN puts Cu's and Ag's filled d levels too high, so such a compound's gap is typically 0.6 to 1.1 eV too narrow, and can close."], "caution": "Some of these results are doubtful; see the notes after them.", "structure": {"cell": {"a": 8.112, "b": 12.874, "c": 9.038}, "sites": [["Ag", "4a", 0, 0.1433, 0], ["Ag", "8b", 0.1787, 0.3853, 0.1706], ["Ag", "8b", 0.1856, 0.0508, 0.3686], ["Sb", "4a", 0, 0.3167, 0.5701], ["Se", "4a", 0, 0.0262, 0.6537], ["Se", "4a", 0, 0.4909, 0.9751], ["Se", "8b", 0.236, 0.2599, 0.3955]], "relaxed_in": "r²SCAN", "starting_structure": "a calculated one from the Open Quantum Materials Database"}, "values": {"electron_mass_mₑ": 0.16, "electron_masses_by_direction_mₑ": {"along a": 0.13, "along c": 0.14, "along b": 0.28}, "electron_density_of_states_mass_mₑ": 0.16, "effective_density_of_conduction_states_at_300_K_per_cm3": 1.6e+18, "conduction_bottom_at": "Γ", "distance_to_the_next_conduction_band_eV": 0.4, "hole_mass_mₑ": 0.75, "hole_masses_by_direction_mₑ": {"along a": 0.45, "along c": 0.98, "along b": 1.3}, "hole_density_of_states_mass_mₑ": 0.75, "effective_density_of_valence_states_at_300_K_per_cm3": 1.6e+19, "valence_top_at": "Γ", "distance_to_the_next_valence_band_eV": 0.11}, "ground_state": {"method": "r²SCAN", "program": "dft", "energy_above_hull_meV_per_atom": 0, "magnetic_order": "none"}, "notes_on_the_results": {"notes": ["The gap of these bands, 0.46 eV, is well under HSE06's with spin–orbit coupling, 0.85, so a light band's mass is probably too light."], "on_the_method": {"known_error": "These bands' gap is far from HSE06's, which our tests don't cover, and a light band's mass can then be off by a factor of two or more."}}, "run_times": {"this_property": ["r²SCAN single point with band energies, 6 runs (20 atoms, 48 k-points): from 21 s (bands at 32 k-points) to 2.4 min (bands at 320 k-points) on 16 vCPUs (AMD EPYC), summing to 8.7 min.", "BoltzTraP2, band interpolation and Boltzmann transport (20 atoms, 6 bands, 472 irreducible k-points): 11 s on 4 vCPUs (AMD EPYC).", "Together these used 2.3 vCPU-hours."]}}